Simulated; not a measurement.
{"subject": "Diffusion of Cu in place of Si, with one Si vacancy, along the (211) twin boundary of WSi2 (C11b)", "series": ["Vacancies, alone or with a guest, diffusing along the (211) twin boundary of WSi2 (C11b), in which the moving element changes", "Diffusion of Cu in place of Si, with one Si vacancy, along grain boundaries of WSi2 (C11b), in which the boundary changes"], "method": "Plane-wave PAW r²SCAN, at a cutoff of 450 eV, with no spin–orbit coupling, zero-point energy, tunnelling or entropy. The periodic cell has 162 sites and one defect, 8.4 Å from its images. Its size is fixed, as are the atoms at its second boundary, 12.9 Å away. The perfect crystal's cell has 81 sites, and meshes that are about as dense. The perfect crystal's lowest form was also relaxed in r²SCAN in a cell of 432 sites. That changes its lowest energy by -0.75 eV in r²SCAN, -0.66 eV in PBEsol and -0.65 eV in RPBE, and the segregation energies count from there. The perfect crystal's barriers are still the smaller cell's. A learned potential proposed the defect's forms and the hops between them, some of several atoms at once, within about 4.5 Å of the boundary. An optimiser of ours then relaxed on r²SCAN's forces the forms that might be lowest, and the forms and saddles of the lowest routes, aiming at 0.03 eV/Å, on 4 k-points and with a Gaussian smearing of 0.25 eV. Those runs had no spin. Hops in which atoms pass from site to site in a ring round the cell, or that take an antisite about half its width from the rest of the defect, were left out. Each relaxed hop was traced from end to end, in steps that move no atom by more than about 1 Å, so a short one may have no points but its ends and its top. No frequencies were calculated. Each energy is a single point on 27 k-points, with a search for lower electronic states, extrapolated from a smearing of 0.15 eV. There the program solves a few k-points and interpolates to the rest, and the search's trials take a coarser mesh. The other methods are such single points on r²SCAN's deciding structures, on 27 k-points, scaled to their own volume of WSi2: PBEsol (360 eV, lengths × 0.9988) and RPBE (360 eV, lengths × 1.011). Lengths, charges and moments are r²SCAN's. A route is a chain of hops that carries Cu on without end, at least partly along the named direction, and its migration barrier is its highest point over that defect's lowest form. A guest and its vacancy or extra atom travel together, within about half the cell's width, so routes on which they part are left out. Of the host's atoms only Si was sent from site to site, so forms and routes with antisites weren't sought, though any that turned up count. They could raise or lower the barrier. Each migration barrier counts from the lowest state in its own cell, so where the boundary binds the mover it can have a higher one than the crystal and still carry more.", "known_errors": "In random cases without a gap, a second search, twice as hard and on another potential, changed the easiest direction's value by 0.03 eV on average (2% of the mean value), and by over 0.1 eV in 4 of 32, and the other direction's by 0.02 eV on average (1% of the mean value), and by over 0.1 eV in 3 of 32. In tests, mostly of metals' grain boundaries, a new search in a cell of about twice the area changed the easiest direction's value by 0.15 eV on average (8% of the mean value), and by over 0.1 eV in 7 of 12, and the other direction's by 0.13 eV on average (6% of the mean value), and by over 0.1 eV in 3 of 11. One ordered boundary or interface at 0 K isn't a real one, which is more disordered and has many routes. In MoSi2 and WSi2 a defect's energy can converge slowly with the cell's size. So a weak binding's sign may differ at a lower coverage. ", "lab_check": "Too few measurements could be compared to pass or fail our migration barriers in conducting compounds. The mean error of r²SCAN was 1.56 eV for 3 loosely measured activation energies of guests in films of TiN (205% of their size, with all of ours too high). Such measurements disagree widely, and a film may have open gaps between its grains.", "clean_boundary": {"method": "r²SCAN", "crystal": "C11b", "disorientation_deg": 42.16, "energy_J_m2": 1.596, "excess_volume_A": 0.22, "work_of_separation_J_m2": 3.33, "roomiest_hole_radius_A": 2.23, "roomiest_hole_radius_in_the_bulk_A": 1.74, "repeat_in_coincidence_cells": 1, "found_by": "A search of 1,173 trials on interatomic potentials, ranked by the learned PET-MAD, varied the grains' slide, the boundary's number of atoms and its repeat, at the crystal's composition. r²SCAN relaxed the lowest candidates, and this is the lowest of those that ended soundly, or the simplest that ties with it."}, "in_the_perfect_crystal": [{"defect": "Cu in place of Si, with one Si vacancy", "searched": {"PET-MAD": {"starts": 42, "forms": 10, "paths": 7}, "r²SCAN": {"forms": 9, "paths": 2}}, "forms": [{"form": "A", "Cu": {"neighbours_A": {"Si": [2.52, 2.52, 2.52, 2.53, 2.59, 3.15, 3.15, 3.19, 3.19], "W": [2.62, 2.67, 2.7, 2.7, 2.7]}, "next_atom_beyond_those_A": 4.13, "Voronoi_volume_A3": 13.2, "from_the_nearest_Si_site_A": 0.05, "Bader_charge_e": -0.16}, "emptiest_Si_site_before_it_was_emptied": {"neighbours_A": {"Si": [2.58, 2.63, 2.63, 2.63, 2.63, 3.21, 3.21, 3.21, 3.21], "W": [2.61, 2.61, 2.61, 2.61, 2.61]}, "next_atom_beyond_those_A": 4.12, "Voronoi_volume_A3": 13.4}, "nearest_atom_to_that_site_now_A": 2.48, "Cu_to_that_A": 4.47, "over_the_lowest_form_eV": {"r²SCAN": 0.0}}, {"form": "B", "Cu": {"neighbours_A": {"Si": [2.51, 2.52, 2.52, 2.53, 2.61, 3.18, 3.18, 3.19, 3.19], "W": [2.63, 2.67, 2.69, 2.7, 2.7]}, "next_atom_beyond_those_A": 4.11, "Voronoi_volume_A3": 13.2, "from_the_nearest_Si_site_A": 0.06, "Bader_charge_e": -0.17}, "emptiest_Si_site_before_it_was_emptied": {"neighbours_A": {"Si": [2.58, 2.63, 2.63, 2.63, 2.63, 3.21, 3.21, 3.21, 3.21], "W": [2.61, 2.61, 2.61, 2.61, 2.61]}, "next_atom_beyond_those_A": 4.12, "Voronoi_volume_A3": 13.4}, "nearest_atom_to_that_site_now_A": 2.45, "Cu_to_that_A": 4.55, "over_the_lowest_form_eV": {"r²SCAN": 0.06}}, {"form": "C", "Cu": {"neighbours_A": {"Si": [2.45, 2.46, 2.56, 2.57], "W": [2.65, 2.68, 2.7, 2.7, 2.76]}, "next_atom_beyond_those_A": 3.07, "Voronoi_volume_A3": 14.6, "from_the_nearest_Si_site_A": 0.1, "Bader_charge_e": -0.13}, "emptiest_Si_site_before_it_was_emptied": {"neighbours_A": {"Si": [2.58, 2.63, 2.63, 2.63, 2.63, 3.21, 3.21, 3.21, 3.21], "W": [2.61, 2.61, 2.61, 2.61, 2.61]}, "next_atom_beyond_those_A": 4.12, "Voronoi_volume_A3": 13.4}, "nearest_atom_to_that_site_now_A": 2.46, "Cu_to_that_A": 2.54, "over_the_lowest_form_eV": {"r²SCAN": 0.06}}, {"form": "D", "Cu": {"neighbours_A": {"Si": [2.51, 2.51, 2.51, 2.52, 2.52, 3.17, 3.17, 3.18, 3.2], "W": [2.65, 2.68, 2.69, 2.69, 2.69]}, "next_atom_beyond_those_A": 4.11, "Voronoi_volume_A3": 13.1, "from_the_nearest_Si_site_A": 0.04, "Bader_charge_e": -0.18}, "emptiest_Si_site_before_it_was_emptied": {"neighbours_A": {"Si": [2.58, 2.63, 2.63, 2.63, 2.63, 3.21, 3.21, 3.21, 3.21], "W": [2.61, 2.61, 2.61, 2.61, 2.61]}, "next_atom_beyond_those_A": 4.12, "Voronoi_volume_A3": 13.4}, "nearest_atom_to_that_site_now_A": 2.44, "Cu_to_that_A": 4.15, "over_the_lowest_form_eV": {"r²SCAN": 0.06}}], "main_hops": [{"hop": 1, "between_forms": ["C", "C"], "atoms_that_move_A": [["Cu", 2.45]], "Cu_at_the_top": {"neighbours_A": {"W": [2.46, 2.46], "Si": [2.47, 2.47, 2.56, 2.56]}, "next_atom_beyond_those_A": 3.17, "Voronoi_volume_A3": 16.2, "Bader_charge_e": -0.02}, "top_over_its_two_ends_eV": {"r²SCAN": [0.51, 0.51]}, "top_over_the_lowest_form_eV": {"r²SCAN": 0.57}}], "lowest_route_in_any_direction": {"hops_in_a_repeat": 10, "repeat_A": 4.54, "highest_hop": 1, "migration_barrier_eV": {"r²SCAN": 0.57, "PBEsol": 0.65, "RPBE": 0.55}}}], "at_the_boundary": [{"defect": "Cu in place of Si, with one Si vacancy", "searched": {"PET-MAD": {"starts": 169, "forms": 155, "paths": 416}, "r²SCAN": {"forms": 24, "paths": 24, "further_tops_looked_at": 10}}, "forms": [{"form": "A", "Cu": {"height_A": 0.06, "neighbours_A": {"Si": [2.19, 2.21, 2.24], "W": [2.65, 2.7, 2.71, 2.77, 2.8]}, "next_atom_beyond_those_A": 3.33, "Voronoi_volume_A3": 14.6, "from_the_nearest_Si_site_A": 1.75, "Bader_charge_e": -0.62}, "emptiest_Si_site_before_it_was_emptied": {"height_A": 1.21, "neighbours_A": {"Si": [2.43, 2.51, 2.62, 2.67, 2.73], "W": [2.48, 2.6, 2.61, 2.67]}, "next_atom_beyond_those_A": 3.06, "Voronoi_volume_A3": 13.9}, "nearest_atom_to_that_site_now_A": 2.01, "Cu_to_that_A": 2.01, "over_the_lowest_form_eV": {"r²SCAN": 0.0}}, {"form": "B", "Cu": {"height_A": 0.01, "neighbours_A": {"Si": [2.23, 2.24, 2.24, 2.25], "W": [2.53, 2.69, 2.69, 2.77, 2.8]}, "next_atom_beyond_those_A": 3.48, "Voronoi_volume_A3": 12.6, "from_the_nearest_Si_site_A": 1.76, "Bader_charge_e": -0.73}, "emptiest_Si_site_before_it_was_emptied": {"height_A": 1.21, "neighbours_A": {"Si": [2.43, 2.51, 2.62, 2.67, 2.73], "W": [2.48, 2.6, 2.61, 2.67]}, "next_atom_beyond_those_A": 3.06, "Voronoi_volume_A3": 13.9}, "nearest_atom_to_that_site_now_A": 2.24, "Cu_to_that_A": 4.94, "over_the_lowest_form_eV": {"r²SCAN": 0.29}}, {"form": "C", "Cu": {"height_A": 0.01, "neighbours_A": {"Si": [2.22, 2.25, 2.26, 2.28], "W": [2.6, 2.69, 2.71, 2.74, 2.81]}, "next_atom_beyond_those_A": 3.44, "Voronoi_volume_A3": 12.9, "from_the_nearest_Si_site_A": 1.71, "Bader_charge_e": -0.7}, "emptiest_Si_site_before_it_was_emptied": {"height_A": 1.21, "neighbours_A": {"Si": [2.43, 2.51, 2.62, 2.67, 2.73], "W": [2.48, 2.6, 2.61, 2.67]}, "next_atom_beyond_those_A": 3.06, "Voronoi_volume_A3": 13.9}, "nearest_atom_to_that_site_now_A": 2.28, "Cu_to_that_A": 5.02, "over_the_lowest_form_eV": {"r²SCAN": 0.44}}, {"form": "D", "Cu": {"height_A": 0.14, "neighbours_A": {"Si": [2.38, 2.4]}, "next_atom_beyond_those_A": 2.64, "Voronoi_volume_A3": 15.7, "from_the_nearest_Si_site_A": 0.21, "Bader_charge_e": -0.13}, "emptiest_Si_site_before_it_was_emptied": {"height_A": 1.21, "neighbours_A": {"Si": [2.43, 2.51, 2.62, 2.67, 2.73], "W": [2.48, 2.6, 2.61, 2.67]}, "next_atom_beyond_those_A": 3.06, "Voronoi_volume_A3": 13.9}, "nearest_atom_to_that_site_now_A": 2.13, "Cu_to_that_A": 2.55, "over_the_lowest_form_eV": {"r²SCAN": 0.53}}, {"form": "E", "Cu": {"height_A": 0.11, "neighbours_A": {"Si": [2.32, 2.39, 2.42, 2.52, 2.72], "W": [2.46, 2.51, 2.71, 2.78]}, "next_atom_beyond_those_A": 3.47, "Voronoi_volume_A3": 13.3, "from_the_nearest_Si_site_A": 0.41, "Bader_charge_e": -0.36}, "emptiest_Si_site_before_it_was_emptied": {"height_A": 1.21, "neighbours_A": {"Si": [2.43, 2.51, 2.62, 2.67, 2.73], "W": [2.48, 2.6, 2.61, 2.67]}, "next_atom_beyond_those_A": 3.06, "Voronoi_volume_A3": 13.9}, "nearest_atom_to_that_site_now_A": 2.13, "Cu_to_that_A": 3.99, "over_the_lowest_form_eV": {"r²SCAN": 0.86}}, {"form": "F", "Cu": {"height_A": 0.0, "neighbours_A": {"Si": [2.24, 2.24, 2.26, 2.26], "W": [2.6, 2.73, 2.73, 2.81, 2.81]}, "next_atom_beyond_those_A": 3.45, "Voronoi_volume_A3": 13.1, "from_the_nearest_Si_site_A": 1.73, "Bader_charge_e": -0.72}, "emptiest_Si_site_before_it_was_emptied": {"height_A": 0.0, "neighbours_A": {"Si": [2.57, 2.67, 2.67, 2.73, 2.73], "W": [2.63, 2.63, 2.7, 2.75]}, "next_atom_beyond_those_A": 3.18, "Voronoi_volume_A3": 15.3}, "nearest_atom_to_that_site_now_A": 2.58, "Cu_to_that_A": 3.97, "over_the_lowest_form_eV": {"r²SCAN": 0.97}}, {"form": "G", "Cu": {"height_A": 0.13, "neighbours_A": {"Si": [2.42, 2.58, 2.6, 2.68, 2.73, 3.06], "W": [2.67, 2.74, 2.78, 2.84, 3.09]}, "next_atom_beyond_those_A": 3.25, "Voronoi_volume_A3": 15.1, "from_the_nearest_Si_site_A": 0.15, "Bader_charge_e": -0.02}, "emptiest_Si_site_before_it_was_emptied": {"height_A": 2.45, "neighbours_A": {"Si": [2.58, 2.59, 2.64, 2.66, 2.78, 3.09, 3.18, 3.2, 3.24], "W": [2.58, 2.61, 2.62, 2.63, 2.74]}, "next_atom_beyond_those_A": 4.09, "Voronoi_volume_A3": 13.9}, "nearest_atom_to_that_site_now_A": 2.46, "Cu_to_that_A": 5.17, "over_the_lowest_form_eV": {"r²SCAN": 1.07}}, {"form": "H", "Cu": {"height_A": 0.26, "neighbours_A": {"Si": [2.37, 2.53, 2.53, 2.79, 2.88, 2.96], "W": [2.66, 2.74, 2.82, 2.83, 2.96]}, "next_atom_beyond_those_A": 3.33, "Voronoi_volume_A3": 15.0, "from_the_nearest_Si_site_A": 0.29, "Bader_charge_e": -0.05}, "emptiest_Si_site_before_it_was_emptied": {"height_A": 1.99, "neighbours_A": {"Si": [2.4, 2.58, 2.62, 2.63, 2.64], "W": [2.58, 2.6, 2.61, 2.63, 2.65]}, "next_atom_beyond_those_A": 3.23, "Voronoi_volume_A3": 13.4}, "nearest_atom_to_that_site_now_A": 1.98, "Cu_to_that_A": 4.7, "over_the_lowest_form_eV": {"r²SCAN": 1.07}}, {"form": "I", "Cu": {"height_A": 1.14, "neighbours_A": {"Si": [2.24, 2.47, 2.55, 2.56], "W": [2.6, 2.7, 2.7, 2.71]}, "next_atom_beyond_those_A": 3.01, "Voronoi_volume_A3": 14.7, "from_the_nearest_Si_site_A": 0.09, "Bader_charge_e": -0.3}, "emptiest_Si_site_before_it_was_emptied": {"height_A": 0.0, "neighbours_A": {"Si": [2.57, 2.67, 2.67, 2.73, 2.73], "W": [2.63, 2.63, 2.7, 2.75]}, "next_atom_beyond_those_A": 3.18, "Voronoi_volume_A3": 15.3}, "nearest_atom_to_that_site_now_A": 2.31, "Cu_to_that_A": 2.7, "over_the_lowest_form_eV": {"r²SCAN": 1.22}}], "main_hops": [{"hop": 1, "between_forms": ["I", "D"], "atoms_that_move_A": [["Cu", 2.51]], "Cu_at_the_top": {"height_A": 0.81, "neighbours_A": {"Si": [2.17], "W": [2.43, 2.56, 2.62]}, "next_atom_beyond_those_A": 2.99, "Voronoi_volume_A3": 17.5, "Bader_charge_e": -0.32}, "top_over_its_two_ends_eV": {"r²SCAN": [0.23, 0.93]}, "top_over_the_lowest_form_eV": {"r²SCAN": 1.46}}, {"hop": 2, "between_forms": ["one that isn't listed", "one that isn't listed"], "atoms_that_move_A": [["Cu", 2.03]], "Cu_at_the_top": {"height_A": 0.37, "neighbours_A": {"Si": [2.34, 2.55], "W": [2.48, 2.51]}, "next_atom_beyond_those_A": 2.83, "Voronoi_volume_A3": 16.9, "Bader_charge_e": -0.03}, "top_over_the_lowest_form_eV": {"r²SCAN": 1.54}}, {"hop": 3, "between_forms": ["F", "B"], "atoms_that_move_A": [["Si", 2.47]], "Si_at_the_top": {"height_A": 0.81, "neighbours_A": {"Si": [2.29], "W": [2.38, 2.49, 2.49]}, "next_atom_beyond_those_A": 3.01, "Voronoi_volume_A3": 18.1, "Bader_charge_e": -0.16}, "top_over_its_two_ends_eV": {"r²SCAN": [0.58, 1.26]}, "top_over_the_lowest_form_eV": {"r²SCAN": 1.55}}, {"hop": 4, "between_forms": ["C", "E"], "atoms_that_move_A": [["Cu", 1.97]], "Cu_at_the_top": {"height_A": 0.0, "neighbours_A": {"Si": [2.21, 2.21]}, "next_atom_beyond_those_A": 2.48, "Voronoi_volume_A3": 13.5, "Bader_charge_e": -0.41}, "top_over_its_two_ends_eV": {"r²SCAN": [1.21, 0.79]}, "top_over_the_lowest_form_eV": {"r²SCAN": 1.65}}, {"hop": 5, "between_forms": ["G", "one that isn't listed"], "atoms_that_move_A": [["Si", 2.5]], "Si_at_the_top": {"height_A": 0.8, "neighbours_A": {"Si": [2.24, 2.35], "W": [2.43, 2.49, 2.51]}, "next_atom_beyond_those_A": 2.94, "Voronoi_volume_A3": 15.9, "Bader_charge_e": -0.22}, "top_over_the_lowest_form_eV": {"r²SCAN": 1.75}}, {"hop": 6, "between_forms": ["G", "H"], "atoms_that_move_A": [["Si", 2.27]], "Si_at_the_top": {"height_A": 2.06, "neighbours_A": {"W": [2.43, 2.44, 2.47, 2.5], "Si": [2.66]}, "next_atom_beyond_those_A": 3.07, "Voronoi_volume_A3": 17.4, "Bader_charge_e": -0.08}, "top_over_its_two_ends_eV": {"r²SCAN": [0.75, 0.74]}, "top_over_the_lowest_form_eV": {"r²SCAN": 1.81}}], "lowest_route_along_[1-20]": {"hops_in_a_repeat": 17, "repeat_A": {"[1-20]": 7.18, "[21-5]": 0.0}, "highest_hop": 4, "migration_barrier_eV": {"r²SCAN": 1.65, "PBEsol": 1.54, "RPBE": 1.49}}, "lowest_route_along_[21-5]": {"hops_in_a_repeat": 9, "repeat_A": {"[1-20]": 2.15, "[21-5]": 3.97}, "highest_hop": 6, "migration_barrier_eV": {"r²SCAN": 1.81, "PBEsol": 1.79, "RPBE": 1.56}}}], "result": {"in the perfect crystal": {"migration_barrier_eV": {"r²SCAN": 0.57, "PBEsol": 0.65, "RPBE": 0.55}}, "along [1-20]": {"migration_barrier_eV": {"r²SCAN": 1.65, "PBEsol": 1.54, "RPBE": 1.49}}, "along [21-5]": {"migration_barrier_eV": {"r²SCAN": 1.81, "PBEsol": 1.79, "RPBE": 1.56}}, "segregation_energy_eV_negative_if_bound": {"r²SCAN": -1.46, "PBEsol": -1.33, "RPBE": -1.11}, "easiest_direction_less_the_perfect_crystal_eV": {"r²SCAN": 1.08, "PBEsol": 0.9, "RPBE": 0.94}, "agreement": "The methods agree on the sign. In r²SCAN, PBEsol and RPBE the migration barrier is higher along the boundary. They span 0.18 eV, or 17% of the largest.", "log10_rates": {"about": "The common logarithm of (kT/h) exp(−E/kT), per second, with that migration barrier as E. The prefactor is assumed, and entropies and correlation are left out, so it may be off by a few powers of ten. It's for a defect that is already there.", "at_100_C": {"easiest direction": {"r²SCAN": -9.4, "PBEsol": -7.9, "RPBE": -7.2, "spread": 2.2}, "perfect crystal": {"r²SCAN": 5.2, "PBEsol": 4.1, "RPBE": 5.5, "spread": 1.4}}, "at_400_C": {"easiest direction": {"r²SCAN": 0.8, "PBEsol": 1.6, "RPBE": 2.0, "spread": 1.2}, "perfect crystal": {"r²SCAN": 8.9, "PBEsol": 8.3, "RPBE": 9.0, "spread": 0.7}}}}, "structures": {"of": "Cu in place of Si, with one Si vacancy, at the boundary, relaxed in r²SCAN", "cell_A": [[9.3358, 3.9674, 0.0], [-2.8725, 7.9348, 0.0], [0.0, 0.0, 25.8618]], "boundary_at_z_A": 12.93, "symbols": "W W W W W W W W W Si Si Si Si Si Si Si Si Si Si Si Si Si Si Si Si Si Si W W W W W W W W W W W W W W W W W W W W W W W W W W W W W W W W W W W W W W W W W W W W W Si Si Si Si Si Si Si Si Si Si Si Si Si Si Si Si Si Si Si Si Si Si Si Si Si Si Si Si Si Si Si Si Si Si Si Si Si Si Si Si Si Si Si Si Si Si Si Si Si Si Si Si Si Si Si Si Si Si Si Si Si Si Si Si Si Si Si Si Si Si Si Si Si Si Si Si Si Si Si Si Si Si Si Si Si Si Si Si Cu", "lowest_form_A": [[5.83, -1.08, 0.0], [2.89, -0.89, 1.57], [2.89, -0.89, 24.29], [7.98, 2.88, 0.0], [5.04, 3.08, 1.57], [5.04, 3.08, 24.29], [10.14, 6.85, 0.0], [7.2, 7.05, 1.57], [7.2, 7.05, 24.29], [1.05, 0.14, 0.0], [3.85, -2.56, 0.0], [2.86, 1.69, 1.21], [5.04, 0.48, 1.99], [5.04, 0.48, 23.87], [2.86, 1.69, 24.65], [3.21, 4.11, 0.0], [6.0, 1.41, 0.0], [5.01, 5.66, 1.21], [7.2, 4.45, 1.99], [7.2, 4.45, 23.87], [5.01, 5.66, 24.65], [5.36, 8.08, 0.0], [8.16, 5.38, 0.0], [7.16, 9.62, 1.21], [9.35, 8.41, 1.99], [9.35, 8.41, 23.87], [7.16, 9.62, 24.65], [2.14, 3.31, 2.96], [4.3, -0.4, 4.35], [1.43, -0.13, 5.78], [5.72, 0.12, 7.19], [2.85, 0.39, 8.59], [5.03, -3.35, 9.99], [4.27, 0.92, 11.39], [1.31, 1.2, 12.91], [4.36, 0.84, 14.43], [5.1, -3.32, 15.9], [2.91, 0.38, 17.23], [5.77, 0.12, 18.69], [1.46, -0.13, 20.07], [4.32, -0.4, 21.51], [2.15, 3.31, 22.9], [4.29, 7.28, 2.96], [6.46, 3.57, 4.35], [3.58, 3.84, 5.78], [7.88, 4.1, 7.17], [5.02, 4.36, 8.59], [7.16, 0.64, 10.01], [6.45, 4.85, 11.36], [3.66, 5.0, 12.96], [6.52, 4.84, 14.5], [7.24, 0.64, 15.9], [5.07, 4.35, 17.26], [7.93, 4.09, 18.69], [3.62, 3.83, 20.08], [6.48, 3.57, 21.51], [4.31, 7.28, 22.9], [6.45, 11.25, 2.96], [8.61, 7.54, 4.35], [5.74, 7.8, 5.78], [10.03, 8.07, 7.18], [7.16, 8.33, 8.6], [9.32, 4.62, 9.97], [8.54, 8.81, 11.42], [5.63, 9.02, 12.92], [8.65, 8.83, 14.38], [9.38, 4.63, 15.89], [7.22, 8.33, 17.25], [10.08, 8.06, 18.68], [5.77, 7.8, 20.08], [8.63, 7.54, 21.51], [6.46, 11.25, 22.9], [5.06, -2.06, 2.46], [2.13, 0.74, 3.44], [4.31, 2.17, 3.87], [4.29, -2.95, 4.86], [1.44, 2.44, 5.29], [3.58, 1.27, 6.26], [3.58, -1.27, 6.74], [5.72, -2.44, 7.69], [2.85, 2.96, 8.16], [2.87, -2.18, 9.16], [4.99, -0.78, 9.63], [2.1, 2.07, 10.51], [2.05, -0.5, 10.88], [6.22, -0.21, 12.73], [3.33, 2.57, 12.96], [4.58, -1.82, 13.96], [2.04, -0.5, 14.91], [2.16, 2.05, 15.32], [5.08, -0.77, 16.27], [2.91, -2.18, 16.72], [2.92, 2.94, 17.74], [5.78, -2.44, 18.17], [3.62, -1.27, 19.12], [3.61, 1.26, 19.6], [1.46, 2.44, 20.57], [4.32, -2.95, 21.0], [4.33, 2.17, 21.99], [2.14, 0.74, 22.42], [5.07, -2.06, 23.4], [7.21, 1.9, 2.46], [4.28, 4.71, 3.44], [6.46, 6.14, 3.87], [6.44, 1.01, 4.86], [3.59, 6.41, 5.29], [5.73, 5.24, 6.25], [5.73, 2.7, 6.73], [7.88, 1.52, 7.68], [5.01, 6.91, 8.14], [5.0, 1.77, 9.09], [7.2, 3.21, 9.53], [4.21, 6.02, 10.57], [4.31, 3.46, 10.94], [6.47, 2.29, 11.72], [8.39, 3.77, 12.89], [5.55, 6.53, 12.95], [6.53, 2.24, 14.15], [4.38, 3.46, 14.91], [4.35, 6.02, 15.35], [7.27, 3.21, 16.32], [5.06, 1.77, 16.76], [5.07, 6.91, 17.75], [7.93, 1.52, 18.17], [5.78, 2.69, 19.14], [5.77, 5.23, 19.61], [3.62, 6.4, 20.58], [6.48, 1.01, 21.0], [6.48, 6.14, 21.99], [4.3, 4.71, 22.43], [7.22, 1.9, 23.4], [9.37, 5.87, 2.46], [6.44, 8.68, 3.44], [8.62, 10.11, 3.87], [8.6, 4.99, 4.86], [5.74, 10.37, 5.28], [7.89, 9.2, 6.26], [7.89, 6.67, 6.72], [10.04, 5.5, 7.68], [7.17, 10.87, 8.12], [7.14, 5.76, 9.08], [9.33, 7.21, 9.54], [6.41, 10.01, 10.62], [6.46, 7.47, 10.96], [8.6, 6.26, 11.71], [10.6, 7.9, 12.61], [8.69, 6.27, 14.13], [6.52, 7.48, 14.88], [6.47, 9.99, 15.21], [9.41, 7.22, 16.28], [7.2, 5.76, 16.77], [7.22, 10.87, 17.73], [10.08, 5.5, 18.17], [7.93, 6.67, 19.13], [7.93, 9.2, 19.6], [5.78, 10.37, 20.58], [8.63, 4.98, 21.0], [8.64, 10.11, 21.98], [6.45, 8.68, 22.43], [9.38, 5.87, 23.4], [2.86, -0.94, 12.87]], "top_of_the_easiest_route_A": [[5.83, -1.08, 0.0], [2.89, -0.89, 1.57], [2.89, -0.89, 24.29], [7.98, 2.88, 0.0], [5.04, 3.08, 1.57], [5.04, 3.08, 24.29], [10.14, 6.85, 0.0], [7.2, 7.05, 1.57], [7.2, 7.05, 24.29], [1.05, 0.14, 0.0], [3.85, -2.56, 0.0], [2.86, 1.69, 1.21], [5.04, 0.48, 1.99], [5.04, 0.48, 23.87], [2.86, 1.69, 24.65], [3.21, 4.11, 0.0], [6.0, 1.41, 0.0], [5.01, 5.66, 1.21], [7.2, 4.45, 1.99], [7.2, 4.45, 23.87], [5.01, 5.66, 24.65], [5.36, 8.08, 0.0], [8.16, 5.38, 0.0], [7.16, 9.62, 1.21], [9.35, 8.41, 1.99], [9.35, 8.41, 23.87], [7.16, 9.62, 24.65], [2.14, 3.31, 2.96], [4.3, -0.4, 4.34], [1.42, -0.14, 5.77], [5.72, 0.12, 7.16], [2.84, 0.38, 8.57], [5.02, -3.33, 9.96], [4.21, 0.86, 11.34], [1.33, 1.19, 12.93], [4.39, 0.9, 14.44], [5.1, -3.31, 15.89], [2.92, 0.4, 17.26], [5.77, 0.13, 18.69], [1.47, -0.13, 20.09], [4.33, -0.4, 21.52], [2.16, 3.32, 22.9], [4.29, 7.28, 2.96], [6.45, 3.57, 4.35], [3.58, 3.83, 5.77], [7.87, 4.09, 7.18], [4.99, 4.35, 8.58], [7.16, 0.62, 9.98], [6.41, 4.88, 11.44], [3.48, 5.07, 12.92], [6.5, 4.84, 14.42], [7.24, 0.66, 15.9], [5.08, 4.36, 17.25], [7.93, 4.1, 18.69], [3.62, 3.84, 20.08], [6.48, 3.57, 21.52], [4.31, 7.28, 22.9], [6.44, 11.24, 2.96], [8.61, 7.53, 4.35], [5.73, 7.8, 5.78], [10.03, 8.06, 7.16], [7.16, 8.32, 8.59], [9.3, 4.6, 9.99], [8.59, 8.75, 11.32], [5.78, 9.02, 12.97], [8.67, 8.76, 14.54], [9.38, 4.62, 15.91], [7.22, 8.32, 17.27], [10.09, 8.06, 18.7], [5.78, 7.8, 20.09], [8.64, 7.54, 21.52], [6.46, 11.25, 22.9], [5.06, -2.06, 2.45], [2.12, 0.74, 3.43], [4.31, 2.17, 3.87], [4.29, -2.95, 4.85], [1.43, 2.43, 5.28], [3.57, 1.27, 6.24], [3.57, -1.28, 6.71], [5.72, -2.44, 7.67], [2.86, 2.94, 8.11], [2.83, -2.19, 9.07], [5.02, -0.75, 9.51], [2.09, 2.07, 10.5], [2.08, -0.46, 10.89], [4.28, -1.7, 11.71], [3.36, 2.58, 12.91], [4.38, -1.68, 14.13], [2.14, -0.45, 14.96], [2.17, 2.06, 15.32], [5.11, -0.73, 16.31], [2.91, -2.18, 16.78], [2.92, 2.95, 17.74], [5.78, -2.43, 18.18], [3.63, -1.27, 19.14], [3.62, 1.27, 19.61], [1.47, 2.44, 20.58], [4.33, -2.95, 21.01], [4.33, 2.17, 21.99], [2.15, 0.74, 22.43], [5.07, -2.06, 23.41], [7.21, 1.9, 2.46], [4.28, 4.71, 3.43], [6.46, 6.14, 3.87], [6.44, 1.02, 4.86], [3.58, 6.41, 5.28], [5.72, 5.24, 6.25], [5.73, 2.69, 6.73], [7.87, 1.53, 7.7], [5.0, 6.93, 8.16], [5.02, 1.79, 9.13], [7.14, 3.18, 9.63], [4.25, 6.03, 10.52], [4.34, 3.46, 10.93], [6.26, 0.07, 12.66], [8.45, 3.71, 12.81], [5.4, 6.59, 12.97], [6.6, 2.24, 13.98], [4.36, 3.48, 14.88], [4.33, 6.03, 15.33], [7.26, 3.21, 16.27], [5.08, 1.8, 16.75], [5.07, 6.92, 17.74], [7.93, 1.53, 18.17], [5.78, 2.7, 19.14], [5.77, 5.24, 19.61], [3.62, 6.41, 20.58], [6.48, 1.02, 21.01], [6.49, 6.14, 21.99], [4.3, 4.71, 22.43], [7.22, 1.91, 23.41], [9.36, 5.87, 2.46], [6.43, 8.68, 3.44], [8.61, 10.1, 3.87], [8.59, 4.98, 4.86], [5.73, 10.37, 5.29], [7.88, 9.2, 6.25], [7.88, 6.66, 6.73], [10.02, 5.48, 7.67], [7.14, 10.87, 8.13], [7.13, 5.73, 9.1], [9.34, 7.17, 9.51], [6.36, 10.0, 10.65], [6.44, 7.44, 10.95], [8.63, 6.26, 11.71], [10.46, 7.76, 12.88], [8.68, 6.23, 14.16], [6.52, 7.46, 14.9], [6.5, 10.01, 15.26], [9.42, 7.18, 16.34], [7.21, 5.75, 16.77], [7.22, 10.88, 17.75], [10.09, 5.5, 18.19], [7.93, 6.66, 19.14], [7.93, 9.2, 19.61], [5.78, 10.38, 20.58], [8.63, 4.99, 21.01], [8.64, 10.11, 21.99], [6.45, 8.68, 22.43], [9.38, 5.87, 23.41], [1.87, -1.29, 12.93]]}, "run_times": ["search for forms and paths on the learned potential PET-MAD (161 atoms): 1,893 s on 16 vCPUs (Intel Xeon).", "r²SCAN relaxations of forms, paths and saddles in the DFT code, 14 runs (161 atoms): 11 to 163 s each on one H100.", "force constants on the learned potential PET-MAD, from which DFT's optimiser starts, 9 runs (161 atoms): 39 to 521 s each on 8 vCPUs (AMD EPYC, Intel Xeon).", "search for forms and paths on the learned potential PET-MAD, 14 runs (80 to 161 atoms): 2 to 1,723 s each on 8 vCPUs (AMD EPYC, Intel Xeon).", "r²SCAN single point, with a search for lower electronic states, in the DFT code, 18 runs (161 to 432 atoms): 30 to 92 s each on one H100.", "PBEsol stresses of the perfect crystal, for its lattice, in the DFT code (3 atoms): 22 s on 16 vCPUs (AMD EPYC).", "PBEsol single point, with a search for lower electronic states, in the DFT code, 6 runs (161 to 432 atoms): 17 to 36 s each on one H100.", "RPBE stresses of the perfect crystal, for its lattice, in the DFT code (3 atoms): 25 s on 16 vCPUs (AMD EPYC).", "RPBE single point, with a search for lower electronic states, in the DFT code, 6 runs (161 to 432 atoms): 18 to 37 s each on one H100.", "r²SCAN relaxations of forms, paths and saddles in the DFT code, 6 runs (80 atoms): 105 to 550 s each on 8 vCPUs (AMD EPYC, AMD EPYC 9755, Intel Xeon).", "r²SCAN single point, with a search for lower electronic states, in the DFT code, 7 runs (80 to 81 atoms): 262 to 626 s each on 8 vCPUs (AMD EPYC, AMD EPYC 9755, Intel Xeon).", "PBEsol single point, with a search for lower electronic states, in the DFT code, 5 runs (80 to 81 atoms): 102 to 289 s each on 8 vCPUs (AMD EPYC, AMD EPYC 9755, Intel Xeon Platinum 8488C).", "RPBE single point, with a search for lower electronic states, in the DFT code, 5 runs (80 to 81 atoms): 152 to 335 s each on 8 vCPUs (AMD EPYC 9755, Intel Xeon 6975P-C, Intel Xeon Platinum 8259CL).", "r²SCAN relaxation (80 atoms): 77 s on 8 vCPUs (AMD EPYC 9755).", "r²SCAN relaxation (431 atoms): 18 s on one H100."]}